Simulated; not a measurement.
{"formula": "Ga2Ge2O7", "space_group": "C2/m", "property": "Seebeck coefficient against doping and temperature", "of": {"carriers": "electrons"}, "method": {"name": "Boltzmann equation at a constant relaxation time, on r²SCAN's bands with spin–orbit coupling", "program": "The DFT code and BoltzTraP2 26.3.1", "known_error": "In our only tests with gaps over 1 eV in r²SCAN, on three oxides and TiCoSb, whose gaps reach 2.2 eV, it fell short of all 14 measured coefficients, typically by a third."}, "notes": ["BoltzTraP2 interpolated the bands from 297 k-points that symmetry leaves distinct, and misses further points near the edges by about 1 meV.", "Each mass is that of one parabolic band with as many electrons and the same conductivity or Seebeck coefficient.", "The values without an axis are for grains of all orientations side by side. In so low a symmetry the axes are the conductivity's principal ones, which are found anew at each doping and temperature.", "While one sign of carrier conducts, the coefficient depends on how the relaxation time changes with energy, and not on its length. The second set of values has scattering in proportion to the density of states, which in doped crystals missed measurements by more, nearly always falling short, and sometimes had the wrong sign.", "The highest power factor is sought among the dopings of 10¹⁷ to 10²¹ per cm³ that give the coefficient the carriers' own sign, and leave the Fermi level within 0.5 eV of the gap.", "Doping only moves the Fermi level in the static crystal's bands, which is crude at 10²¹ per cm³. Phonon drag and polarons are left out, and whether the crystal can be so doped or so heated isn't calculated.", "The remaining notes are on the crystal's structure and ground state.", "The gap in r²SCAN is typically 20 to 30% too narrow, by our tests."], "caution": "Some of these results are doubtful; see the notes after them.", "values": {"net_doping_per_cm3": [1e+18, 1e+19, 1e+20, 1e+21], "seebeck_coefficient_microvolt_per_K": {"300 K": [-332, -151, -41, null], "600 K": [-422, -230, -80, null], "900 K": [-476, -282, -113, null]}, "seebeck_coefficient_with_scattering_by_density_of_states_microvolt_per_K": {"300 K": [-284, -113, -23, null], "600 K": [-373, -184, -48, null], "900 K": [-425, -232, -73, null]}, "seebeck_coefficient_by_axis_microvolt_per_K": {"best conducting": {"300 K": [-332, -151, -41, null], "600 K": [-422, -231, -80, null], "900 K": [-476, -282, -114, null]}, "second": {"300 K": [-332, -151, -41, null], "600 K": [-422, -230, -79, null], "900 K": [-476, -281, -113, null]}, "third": {"300 K": [-332, -151, -41, null], "600 K": [-422, -231, -80, null], "900 K": [-476, -282, -114, null]}}, "conductivity_over_relaxation_time_1e18_per_ohm_m_s": {"300 K": [0.097, 0.96, 8.7, null], "600 K": [0.094, 0.93, 8.6, null], "900 K": [0.091, 0.9, 8.4, null]}, "conductivity_over_relaxation_time_by_axis_1e18_per_ohm_m_s": {"best conducting": {"300 K": [0.1, 1.0, 9.1, null], "600 K": [0.098, 0.97, 9.0, null], "900 K": [0.094, 0.94, 8.8, null]}, "second": {"300 K": [0.097, 0.95, 8.6, null], "600 K": [0.093, 0.92, 8.5, null], "900 K": [0.09, 0.89, 8.3, null]}, "third": {"300 K": [0.093, 0.92, 8.4, null], "600 K": [0.09, 0.9, 8.3, null], "900 K": [0.087, 0.87, 8.1, null]}}, "fermi_level_above_the_conduction_band_bottom_eV": {"300 K": [-0.03, 0.05, 0.26, null], "600 K": [-0.12, 0.01, 0.25, null], "900 K": [-0.23, -0.04, 0.23, null]}, "conductivity_mass_in_electron_masses": {"300 K": [0.29, 0.29, 0.32, null], "600 K": [0.3, 0.3, 0.33, null], "900 K": [0.31, 0.31, 0.33, null]}, "seebeck_mass_in_electron_masses": {"300 K": [0.28, 0.29, 0.3, null], "600 K": [0.29, 0.29, 0.3, null], "900 K": [0.29, 0.29, 0.3, null]}, "highest_power_factor_over_relaxation_time_1e10_W_per_m_K2_s": {"300 K": 2.2, "600 K": 6.1, "900 K": 11}, "doping_at_that_power_factor_per_cm3": {"300 K": 1e+19, "600 K": 4e+19, "900 K": 7e+19}, "seebeck_coefficient_at_that_power_factor_microvolt_per_K": {"300 K": -130, "600 K": -135, "900 K": -134}, "gap_of_these_bands_eV": 3.32}, "structure": {"cell": {"a": 6.114, "b": 8.454, "c": 4.888, "beta": 101.78}, "sites": [["Ga", "4g", 0, 0.309, 0], ["Ge", "4i", 0.2488, 0, 0.3944], ["O", "2c", 0, 0, 0.5], ["O", "4i", 0.4291, 0, 0.7354], ["O", "8j", 0.2362, 0.1771, 0.2017]], "relaxed_in": "r²SCAN", "starting_structure": "a calculated one from the Open Quantum Materials Database"}, "ground_state": {"method": "r²SCAN", "program": "dft", "energy_above_hull_meV_per_atom": 82, "magnetic_order": "none"}, "notes_on_the_results": {"notes": ["The bands have a gap of 3.32 eV, against a gap of 3.32 eV without spin–orbit coupling.", "Within 0.3 eV of their bottom, the conduction bands have minima at Γ (one valley).", "A null Seebeck coefficient at one doping is where the Fermi level would lie over 0.5 eV beyond the gap, which wasn't calculated.", "The remaining notes are on the crystal's structure and ground state.", "Another structure of this formula, one built by analogy in space group C2/c, lies 47 meV per atom below the crystal."]}, "run_times": {"this_property": ["r²SCAN+SOC single point with band energies, 3 runs (11 atoms, 80 k-points): from 11 s (bands at 40 k-points) to 23 s (bands at 200 k-points) on 16 vCPUs (AMD EPYC), summing to 52 s.", "BoltzTraP2, band interpolation and Boltzmann transport (11 atoms, 9 bands, 297 irreducible k-points): 8 s on 4 vCPUs (AMD EPYC).", "BoltzTraP2, band interpolation and search for valleys (11 atoms, 9 bands, 297 irreducible k-points): 5 s on 4 vCPUs (AMD EPYC).", "Together these used 15 vCPU-minutes."]}}